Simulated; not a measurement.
{"material": "amorphous Hf₇₅Al₂₅ oxide", "family": "amorphous high-κ oxides", "design": {"base": "Hf", "second": "Al", "second_percent": 25, "third": null, "third_percent": 0, "fourth": null, "fourth_percent": 0, "nitrogen": 0}, "nominal_atomic_percent": {"Al": 8.7, "Hf": 26.09, "O": 65.22}, "method": "One cell of this glass, which learned potentials quenched from the melt and DFT then relaxed. One cell's values scatter about the glass's. Springs kept the hot anions from pairing. So fast a quench leaves more disorder than a real glass has, and the composition may really crystallise or unmix. VASP then calculated the cells in r²SCAN+rVV10 at one k-point, without spin. A cell counts as relaxed if no force is over 0.15 eV/Å. A learned potential proposes how the ions follow a strain or a field, and directions in which it slides are pinned. That can leave one cell's modulus a fifth too high. The moduli are Voigt's averages, an upper bound. Neighbours are counted within 1.32 times the cation's usual distance to its three nearest anions, and their means are over the cations. The mean bond length averages each kind of bond's median. The formation energy is from the elements' crystals and molecules, whose runs had their own cutoff and k-meshes, with no correction. The electrons' responses are plain r²SCAN's. The spectrum is of independent electrons on a finer mesh, with the empty bands raised by HSE06's shift. Tauc's line is fitted where α is 30,000 to 200,000 per cm, and no gap is given where it ends well below the cells' lowest transitions. The index is at 633 nm, from ε∞ in a finite field, with that spectrum's dispersion.", "check_against_measurements": {"summary": "Against measurements on dense films and bulk glasses of oxides and oxynitrides, this method's mean error, and its root-mean-square error in a change, were: density 1% low and 5% (45 cases); Young's modulus 18% low and 21% (29 cases); index 1% high and 3% (34 cases); dielectric constant κ 3% low and 37% (76 cases); Tauc gap 13% low and 23% (31 cases, and 1 with no value). Over amorphous materials of all sorts, they were 1% high and 2% for 50 bond lengths, and 1% high and 13% for 53 coordination numbers. No formation energy or thermal conductivity was compared.", "properties": {"density": {"bar": "met", "least_change_taken_as_resolved": "12%"}, "Young's modulus": {"bar": "missed, with an error in a change of 21% (23% among films), against a bar of 11% and 64% for predicting no change", "least_change_taken_as_resolved": "26%"}, "refractive index": {"bar": "missed, with an error in a change of 4.1% among films, against a bar of 3.5% and 19% for predicting no change", "least_change_taken_as_resolved": "7%"}, "dielectric constant κ": {"bar": "missed, with an error in a change of 37% (45% among films), against a bar of 15% and 90% for predicting no change", "least_change_taken_as_resolved": "57%"}, "Tauc gap": {"bar": "missed, with an error in a change of 23%, against a bar of 9% and 39% for predicting no change", "least_change_taken_as_resolved": "26%"}, "mean bond length": {"bar": "missed, with an error in a change of 2.7% among films, against a bar of 2% and 22% for predicting no change", "least_change_taken_as_resolved": "4%"}, "mean coordination number": {"bar": "missed, with an error in a change of 13% (15% among films), against a bar of 10% and 69% for predicting no change", "least_change_taken_as_resolved": "17%"}}}, "atoms_in_the_cell": {"Al": 8, "Hf": 26, "O": 64}, "density_g_per_cm3": 8.379, "youngs_modulus_gpa": 149.82, "mean_coordination": 6.118, "mean_bond_length_angstrom": 2.069, "formation_energy_ev_per_atom": -3.614, "bulk_modulus_gpa": 105.34, "shear_modulus_gpa": 59.313, "failures": [], "structure_from_the_learned_potential": {"cubic_cell_side_angstrom": 10.564, "positions_angstrom": {"Al": [[0.764, 7.759, 2.959], [10.508, 7.218, 5.566], [3.082, 7.912, 5.115], [1.849, 2.403, 4.513], [0.754, 10.291, 5.885], [5.046, 4.902, 1.295], [7.673, 5.709, 1.58], [9.514, 1.959, 1.532]], "Hf": [[6.208, 2.138, 1.639], [5.05, 6.911, 9.014], [9.161, 9.217, 7.848], [4.819, 2.149, 8.694], [7.096, 9.812, 5.44], [5.73, 8.165, 2.352], [0.897, 1.649, 8.935], [1.99, 7.489, 8.095], [9.216, 1.378, 4.443], [2.519, 2.747, 1.047], [2.386, 6.09, 0.521], [7.706, 6.279, 7.161], [8.625, 9.035, 2.627], [8.409, 1.671, 7.542], [0.077, 4.387, 6.841], [3.627, 10.086, 10.257], [2.454, 5.187, 3.841], [5.285, 2.065, 4.794], [8.124, 4.28, 4.469], [3.574, 10.562, 6.569], [4.7, 5.075, 6.463], [0.854, 10.255, 1.206], [9.525, 7.286, 10.434], [8.002, 4.037, 9.602], [7.018, 10.119, 10.14], [3.497, 10.235, 3.261]], "O": [[4.325, 10.504, 8.437], [9.278, 2.943, 5.878], [1.315, 3.985, 5.179], [10.359, 8.428, 1.466], [6.846, 5.744, 9.053], [6.65, 3.079, 3.516], [4.341, 9.337, 1.448], [5.965, 6.223, 2.054], [3.636, 6.209, 5.157], [3.559, 5.338, 2.209], [0.633, 1.112, 4.653], [7.905, 0.048, 3.788], [1.236, 3.242, 7.874], [6.741, 4.19, 0.882], [1.841, 4.318, 0.091], [4.201, 8.329, 3.732], [0.482, 1.82, 0.589], [7.997, 1.841, 0.691], [6.89, 2.535, 8.62], [7.012, 8.386, 3.871], [8.987, 5.357, 0.293], [8.427, 5.493, 3.098], [8.862, 4.729, 7.888], [8.9, 9.289, 9.961], [8.01, 7.48, 1.347], [6.735, 4.816, 5.872], [9.783, 0.319, 2.283], [9.979, 0.469, 8.297], [9.113, 7.279, 8.46], [0.36, 8.662, 6.726], [9.933, 8.216, 4.054], [5.166, 10.233, 5.262], [0.845, 6.23, 6.947], [4.361, 5.761, 10.489], [5.703, 6.818, 7.072], [9.356, 10.547, 6.013], [2.955, 1.793, 9.727], [3.365, 6.132, 7.971], [2.291, 9.626, 4.985], [4.21, 3.797, 4.893], [0.919, 6.977, 9.887], [1.486, 7.075, 4.534], [5.922, 8.578, 9.783], [4.629, 3.985, 8.125], [3.251, 1.326, 4.671], [4.508, 3.157, 1.144], [9.47, 2.677, 9.048], [3.295, 8.069, 9.713], [4.671, 1.763, 6.765], [2.053, 3.194, 2.947], [6.982, 9.764, 1.544], [9.324, 2.846, 3.069], [2.642, 0.691, 1.608], [7.436, 10.443, 7.981], [5.135, 1.037, 2.969], [5.499, 0.96, 10.5], [7.955, 8.261, 6.456], [1.557, 10.108, 9.928], [3.268, 8.482, 6.845], [7.207, 1.462, 5.71], [1.852, 9.114, 2.535], [1.717, 0.588, 7.152], [9.289, 5.837, 5.614], [1.264, 6.225, 2.232]]}}, "structure_relaxed_by_dft": {"cubic_cell_side_angstrom": 10.523, "positions_angstrom": {"Al": [[0.735, 7.741, 2.964], [10.449, 7.156, 5.572], [3.088, 7.869, 5.079], [1.852, 2.397, 4.541], [0.752, 10.221, 5.829], [4.993, 4.859, 1.325], [7.591, 5.699, 1.572], [9.543, 2.035, 1.533]], "Hf": [[6.231, 2.112, 1.624], [4.997, 6.819, 8.984], [9.152, 9.184, 7.82], [4.83, 2.157, 8.673], [7.072, 9.767, 5.437], [5.74, 8.144, 2.29], [0.959, 1.641, 8.852], [1.955, 7.442, 8.054], [9.189, 1.4, 4.424], [2.514, 2.742, 1.058], [2.342, 6.056, 0.526], [7.643, 6.272, 7.119], [8.578, 9.038, 2.617], [8.401, 1.67, 7.489], [0.06, 4.274, 6.949], [3.604, 10.035, 10.214], [2.36, 5.157, 3.834], [5.285, 2.042, 4.771], [8.133, 4.314, 4.451], [3.57, 10.51, 6.549], [4.662, 5.033, 6.415], [0.823, 10.217, 1.169], [9.456, 7.26, 10.401], [7.988, 4.032, 9.581], [6.959, 10.044, 10.031], [3.477, 10.192, 3.234]], "O": [[4.343, 10.447, 8.413], [9.244, 2.929, 5.88], [1.249, 3.968, 5.181], [10.277, 8.4, 1.473], [6.821, 5.751, 9.067], [6.673, 3.039, 3.504], [4.334, 9.315, 1.434], [5.892, 6.176, 2.106], [3.602, 6.165, 5.109], [3.478, 5.253, 2.195], [0.642, 1.097, 4.632], [7.88, 0.064, 3.793], [1.454, 3.181, 7.755], [6.68, 4.195, 0.871], [1.788, 4.284, 0.07], [4.197, 8.298, 3.697], [0.507, 1.823, 0.548], [8.065, 2.042, 0.623], [6.928, 2.485, 8.621], [6.976, 8.375, 3.842], [8.945, 5.344, 0.325], [8.409, 5.517, 3.06], [8.744, 4.741, 7.842], [8.86, 9.258, 9.93], [7.869, 7.492, 1.329], [6.687, 4.799, 5.821], [9.733, 0.37, 2.255], [9.893, 0.493, 8.35], [9.056, 7.251, 8.436], [0.378, 8.608, 6.717], [9.887, 8.225, 4.067], [5.15, 10.197, 5.249], [0.785, 6.156, 6.971], [4.304, 5.7, 10.472], [5.653, 6.79, 7.041], [9.355, 10.521, 6.014], [2.982, 1.768, 9.703], [3.318, 6.065, 7.922], [2.286, 9.57, 4.955], [4.168, 3.739, 4.88], [0.88, 6.965, 9.862], [1.457, 7.048, 4.538], [5.854, 8.496, 9.8], [4.733, 4.012, 8.14], [3.244, 1.305, 4.677], [4.507, 3.105, 1.181], [9.626, 2.827, 8.796], [3.254, 8.001, 9.683], [4.659, 1.765, 6.754], [2.015, 3.15, 2.954], [6.993, 9.839, 1.51], [9.352, 2.892, 3.081], [2.618, 0.68, 1.58], [7.394, 10.356, 7.906], [5.117, 1.029, 2.954], [5.517, 0.972, 10.444], [7.97, 8.216, 6.406], [1.545, 10.059, 9.852], [3.26, 8.429, 6.818], [7.195, 1.44, 5.704], [1.825, 9.074, 2.502], [1.692, 0.536, 7.128], [9.234, 5.798, 5.588], [1.207, 6.194, 2.241]]}}, "run_times": ["melt and quench on the learned potential PET-MAD-S 1.6 (with VASP's single points, to correct its pressure), 4 runs (98 to 103 atoms): 3,631 to 8,728 s each on 4 vCPUs (AMD EPYC, Intel Xeon).", "r²SCAN+rVV10 relaxation in VASP, 6 runs (98 to 103 atoms): 224 to 883 s each on 16 vCPUs (AMD EPYC, Intel Xeon).", "r²SCAN response to a field in VASP, 4 runs (98 to 103 atoms): 670 to 1,563 s each on 16 vCPUs (AMD EPYC, Intel Xeon).", "r²SCAN+rVV10 force constants in VASP, 4 runs (98 to 103 atoms): 366 to 788 s each on 16 vCPUs (AMD EPYC, Intel Xeon).", "r²SCAN+rVV10 elastic constants in VASP, 6 runs (98 to 103 atoms): 684 to 1,258 s each on 16 vCPUs (AMD EPYC, Intel Xeon).", "HSE06 levels in VASP, 4 runs (98 to 103 atoms): 146 to 222 s each on 16 vCPUs (AMD EPYC, Intel Xeon).", "r²SCAN optical spectrum in VASP, 4 runs (98 to 103 atoms): 454 to 995 s each on 16 vCPUs (AMD EPYC).", "melt and quench on the learned potential PET-MAD-S 1.6, 2 runs (98 to 103 atoms): 4,711 to 4,718 s each on 4 vCPUs (AMD EPYC)."]}